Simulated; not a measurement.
{"formula": "C4H6N4O", "space_group": "P2_1/c", "property": "spin–orbit splittings at the band edges", "method": {"name": "r²SCAN with spin–orbit coupling", "program": "dft", "known_error": "In our tests on 11 semiconductors with no atom heavier than tellurium, r²SCAN's split-off energies were typically 5% under the measured ones (in Carrier and Wei, arXiv:cond-mat/0403409), while its gaps are usually too narrow, and its spin splittings have had only one test against measurement (Sakano et al., arXiv:1205.3005)."}, "notes": ["The bands, and so the gap, were made self-consistent with spin–orbit coupling, with no atom moved.", "The crystal has an inversion, which with time reversal keeps every level twofold, so no band's spins are split.", "Coordinates of k are in the reciprocal axes of the conventional cell.", "The remaining notes are on the crystal's structure and ground state.", "In a crystal of molecules, the gap in r²SCAN+rVV10 was typically 35 to 45% narrower than by G₀W₀ in our tests."], "caution": "The crystal's structure or ground state is in some doubt; see the notes after the results.", "structure": {"cell": {"a": 7.547, "b": 9.661, "c": 7.231, "beta": 113.1}, "sites": [["C", "4e", 0.0277, 0.2375, 0.1955], ["C", "4e", 0.2321, 0.6471, 0.0325], ["C", "4e", 0.247, 0.6044, 0.5183], ["C", "4e", 0.3333, 0.7307, 0.6016], ["H", "4e", 0.0038, 0.5251, 0.291], ["H", "4e", 0.2032, 0.0458, 0.6122], ["H", "4e", 0.2543, 0.1715, 0.9175], ["H", "4e", 0.2698, 0.1476, 0.3996], ["H", "4e", 0.4327, 0.5206, 0.2338], ["H", "4e", 0.4737, 0.7314, 0.7233], ["O", "4e", 0.3175, 0.0143, 0.0665], ["N", "4e", 0.0528, 0.6426, 0.8834], ["N", "4e", 0.0618, 0.6146, 0.3683], ["N", "4e", 0.2053, 0.2382, 0.3395], ["N", "4e", 0.3059, 0.5214, 0.1093]], "relaxed_in": "r²SCAN+rVV10", "starting_structure": "a measured one from the Crystallography Open Database"}, "values": {"r²SCAN_gap_without_the_coupling_eV": 3.82, "r²SCAN_gap_with_the_coupling_eV": 3.82, "valence_top_at": "near k = (0, 0.33, 0)", "conduction_bottom_at": "near k = (0.5, 0.25, 0)", "valence_spin_splitting_meV": 0, "valence_spin_splitting_coefficient_α_eV_Å": 0, "conduction_spin_splitting_meV": 0, "conduction_spin_splitting_coefficient_α_eV_Å": 0}, "ground_state": {"method": "r²SCAN+rVV10", "program": "dft", "energy_above_hull_meV_per_atom": 61, "magnetic_order": "none"}, "notes_on_the_results": {"notes": ["Without the coupling, neither edge is a threefold level that lies clear of the other bands, so no split-off energy is given.", "The remaining notes are on the crystal's structure and ground state.", "Learned potentials relaxed some other structures of this formula and put them higher, and DFT didn't calculate them, so one may still be lower."]}, "run_times": {"this_property": ["r²SCAN single point, 2 runs (60 atoms): 10 s (24 k-points) and 22 s (90 k-points) on 16 vCPUs (Intel Xeon).", "r²SCAN single point with band energies, 3 runs (60 atoms, 24 k-points): from 20 s (bands at 34 k-points) to 37 s (bands at 72 k-points) on 16 vCPUs (Intel Xeon), summing to 80 s.", "r²SCAN+SOC single point with band energies (60 atoms, 24 k-points, with a search for the band edges over many further k-points): 30 s on 16 vCPUs (Intel Xeon).", "Together these used 38 vCPU-minutes."]}}